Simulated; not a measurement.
{"step": "cyclo[C(O)CHCHCHCHCH]* → CHCHCHCHCHCO*", "face": "Rh(100)", "about": "Part of a network of reactions for the thermal atomic layer deposition of Rh on itself. The slab was cut from the crystal at rev-vdW-DF2's lattice (a = 3.811 Å), and is 7.6 Å thick, with its lowest 60% of atoms held. In rev-vdW-DF2 its surface energy is 14% above that of the lowest face that was tried, (111). In rev-vdW-DF2's tests of this slab with Cl, CO and an adatom, a finer k-mesh than the energies' moved an energy of adsorption by up to 0.01 eV (0.6%), a wider cell (where the site was the same) by 0.007 eV (0.4%), and more held layers by 0.02 eV (1.1%), where the percentages are of those energies' mean size.", "method": "Plane-wave PAW DFT in our DFT code. rev-vdW-DF2 made the structures and vibrations, from starts that learned potentials proposed, and r²SCAN+rVV10, optB88-vdW and RPBE are single points on those structures. optB88-vdW is close kin to rev-vdW-DF2, so their agreement shows little, and RPBE has no dispersion, so it binds large fragments too weakly. A star marks what is adsorbed. Each fragment is alone in its cell on a clean face, where a film that grows is crowded and rough. Energies are electronic, with no zero-point energy unless they say so. The slab is Rh80, with its lowest 48 atoms held, in a cell of 1.16 nm² by 22.5 Å, with a dipole correction. Its k-mesh is 2×2 shifted for structures and 3×3 for energies, which are extrapolated from a Gaussian smearing of 0.2 eV. Each energy had a search for lower electronic states. rev-vdW-DF2's also tested for a magnet, and the other methods have spin only where it found one. Wavenumbers are with the slab held still, so by the reduced mass the stretch of a bond to one of its atoms is too low, by up to about half where that atom is much the lighter. Reactants and products are each at their lowest found, and apart, from runs that aren't among those timed here. Atoms count as bonded within 1.22 times the sum of their covalent radii plus 0.1 Å, and hollows of different stacking aren't told apart.", "search": "The learned potential PET-MAD began 18 scans and 40 guesses with the bonds half made, and refined the lowest, which it also tried at 24 other places. Another learned potential climbed from 32 copies of the lowest tops. DFT tried 3 of the lowest paths, and a lower one may exist. Moves between sites and conformers are taken to be faster than the step. One calculator jumped between all these structures, which is the likely cause of any warning on its trajectory's energy.", "known_errors": ["Against 15 barriers of small molecules on Ru, Rh, Ir and NiAl, derived from measurements (three are those of functionals that match molecular beams, one of them RPBE), the mean absolute error was 0.41 eV (46% of the mean size) in rev-vdW-DF2, 0.50 (55%) in r²SCAN+rVV10, 0.35 (39%) in optB88-vdW and 0.16 (18%) in RPBE. On average rev-vdW-DF2 put the 7 from the gas 0.56 eV (77%) too low, the 5 splittings on the surface 0.29 eV (31%) too low and the 3 recombinations 0.28 eV (22%) too high. In rev-vdW-DF2, 29 differences between them of over 0.2 eV (0.87 on average) were 58% off, and 86% had the right sign. So rev-vdW-DF2 missed our pass mark (0.2 eV and 25%, with differences under 50% off and 85% right in sign). RPBE met it. Trends between faces are barely tested. No measured case had a halogen, a precursor or a large ligand, or was on Mo or a silicide.", "A random 162 steps were searched again on PET-MAD alone, about three times as hard and from another seed. In rev-vdW-DF2 its top was over 0.1 eV lower (about 14% of a typical barrier) in 24, and that much higher in 11. Only 10 of the lower ones were converged saddles that lead to the products, and those were at most 0.5 eV lower.", "As a test of the program alone, VASP made r²SCAN+rVV10 single points on the same structures for 1099 steps of smaller fragments without spin. Its barriers differed from our DFT code's by a mean 0.004 eV (0.6% of their mean size), and by at most 0.03."], "outcome": "The top is a saddle that was converged on DFT's forces, with a negative curvature along its mode. DFT relaxations from its two sides gave the structures before and after it. Those could stop at 0.05 eV/Å, so either may be a shelf and no true minimum.", "top_above_the_reactants_eV": {"rev-vdW-DF2": 1.03, "r²SCAN+rVV10": 1.15, "optB88-vdW": 1.03, "RPBE": 0.79, "range": "0.36 eV, 36% of their mean size (0.12 eV without RPBE)"}, "reaction_energy_eV": {"rev-vdW-DF2": 0.28, "r²SCAN+rVV10": 0.18, "optB88-vdW": 0.35, "RPBE": 0.36, "range": "0.18 eV, 62% of their mean size (0.17 eV without RPBE)", "signs": "agree"}, "rates": {"about": "By transition-state theory, at kT/h over the highest in free energy of the top and the two sides, with no tunnelling, diffusion or count of equivalent paths. Where two fragments meet, a constant is per site, and is to be multiplied by both coverages. The adsorbate's atoms vibrate harmonically on a rigid slab, with imaginary modes and those under 50 cm⁻¹ raised to that, which understates the entropy of what is loosely bound.", "°C": [200, 300, 400], "forward": {"rev-vdW-DF2_zero_point_change_to_the_top_eV": -0.05, "rev-vdW-DF2_prefactor_over_the_top_at_300_°C_per_s": "9.9e+12", "log10_rate_constant_per_s": {"rev-vdW-DF2": [2.5, 4.4, 5.7], "r²SCAN+rVV10": [1.2, 3.3, 4.8], "optB88-vdW": [2.5, 4.4, 5.7], "RPBE": [5.1, 6.5, 7.5], "range": [3.9, 3.2, 2.7], "range_without_RPBE": [1.3, 1.1, 0.9]}}, "backward": {"rev-vdW-DF2_zero_point_change_to_the_top_eV": 0.04, "rev-vdW-DF2_prefactor_over_the_top_at_300_°C_per_s": "2.4e+13", "log10_rate_constant_per_s": {"rev-vdW-DF2": [4.9, 6.4, 7.5], "r²SCAN+rVV10": [2.6, 4.5, 5.9], "optB88-vdW": [5.7, 7.1, 8.0], "RPBE": [8.4, 9.3, 9.9], "range": [5.8, 4.8, 4.0], "range_without_RPBE": [3.1, 2.6, 2.1]}}}, "in_rev-vdW-DF2": {"apart": {"cyclo[C(O)CHCHCHCHCH]*": "O to 2 Rh; C to 2 Rh (×2); C to 1 Rh (×4)", "CHCHCHCHCHCO*": "C to 2 Rh (×4); H to 1 Rh; C to 1 Rh (×2); O to 2 Rh"}, "along_the_path": {"before": {"eV_against_the_top_on_the_structures_mesh": -0.99, "parting_C2–C11_Å": 1.46, "bonded": "O to 1 Rh; C to 1 Rh (×6)"}, "top": {"eV_against_the_top_on_the_structures_mesh": 0.0, "parting_C2–C11_Å": 1.97, "bonded": "C to 1 Rh (×5); C to 2 Rh"}, "after": {"eV_against_the_top_on_the_structures_mesh": -0.63, "parting_C2–C11_Å": 2.84, "bonded": "O to 2 Rh; C to 2 Rh (×2); C to 1 Rh (×4)"}}, "at_the_top": {"bonds_to_the_slab_Å": {"C2–Rh(s)": [2.08], "C3–Rh(s)": [2.15], "C5–Rh(s)": [2.25], "C7–Rh(s)": [2.13], "C9–Rh(s)": [2.18], "C11–Rh(s)": [2.1, 2.14]}, "own_bonds_Å": {"O1–C2": 1.22, "C2–C3": 1.48, "C3–C5": 1.43, "C5–C7": 1.45, "C7–C9": 1.46, "C9–C11": 1.43}, "bader_charge_e": -0.4, "bader_charges_e": {"O1": -1.06, "C2": 0.87, "C3": -0.08, "C5": -0.07, "C7": -0.07, "C9": -0.07, "C11": -0.23}, "work_function_eV": {"clean": 5.37, "with_it": 4.98}, "d_band_centre_of_the_bonded_atoms_when_clean_eV": -1.69, "largest_move_of_a_slab_atom_Å": 0.2, "wavenumbers_cm-1": "281i 82 102 129 205 310 329 363 389 438 461 496 563 593 759 794 799 840 857 891 931 941 1025 1106 1146 1198 1304 1345 1361 1399 1618 3004 3014 3024 3027 3056", "structure_Å": "O1 0.00 0.00 2.89; C2 0.67 -0.69 2.15; C3 0.78 -2.16 2.16; H4 -0.07 -2.65 2.66; C5 2.02 -2.87 2.12; H6 2.00 -3.91 2.46; C7 3.33 -2.24 2.08; H8 4.13 -2.79 2.60; C9 3.45 -0.79 2.12; H10 4.24 -0.39 2.76; C11 2.41 0.12 1.73; H12 2.38 1.09 2.24; Rh(s) 0.99 -0.04 0.19; Rh(s) 1.00 -2.81 0.12; Rh(s) 3.74 -2.75 0.05; Rh(s) 3.80 -0.03 0.11"}}, "run_times": ["a search for a fragment's poses with the learned potential PET-MAD (92 atoms): 961 s on 16 vCPUs (Intel Xeon).", "a search for a step's saddles with the learned potential PET-MAD (92 atoms): 500 s on 16 vCPUs (Intel Xeon).", "rev-vdW-DF2 search for a saddle and its ends in our DFT code, with the learned potential PET-MAD choosing the steps, 2 runs (92 atoms): 753 to 1,305 s each on 16 vCPUs (Intel Xeon).", "rev-vdW-DF2 relaxation of a slab in our DFT code (80 atoms): 67 s on 16 vCPUs (Intel Xeon).", "rev-vdW-DF2 single point on a slab in our DFT code, with a search for lower electronic states, 3 runs (80 to 92 atoms): 26 to 531 s each on 16 vCPUs (AMD EPYC, Intel Xeon).", "r²SCAN+rVV10 single point on a slab in our DFT code, with a search for lower electronic states, 2 runs (80 to 92 atoms): 239 to 309 s each on 16 vCPUs (AMD EPYC, Intel Xeon).", "optB88-vdW single point on a slab in our DFT code, with a search for lower electronic states, 2 runs (80 to 92 atoms): 71 to 98 s each on 16 vCPUs (AMD EPYC, Intel Xeon).", "RPBE single point on a slab in our DFT code, with a search for lower electronic states, 2 runs (80 to 92 atoms): 41 to 96 s each on 16 vCPUs (Intel Xeon).", "searches for saddles and their ends with a learned potential, and not DFT (92 atoms): 17 s on one shared H100.", "rev-vdW-DF2 force constants of an adsorbate by finite differences in our DFT code, 2 runs (92 atoms): 887 to 958 s each on 16 vCPUs (AMD EPYC, Intel Xeon)."]}